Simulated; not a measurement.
{"property": "XPS core-level shifts at a defect", "host": "wurtzite GaN", "formula": "GaN", "space_group": "P6_3mc", "defect": "As on a site of N next to Li on a site of Ga", "symbol": "As_N–Li_Ga(0)", "charge": 0, "series": ["Core-level shifts of As in wurtzite GaN", "Core-level shifts of Li in wurtzite GaN", "Core-level shifts of the host's atoms around a guest on a site of N next to Li on a site of Ga in wurtzite GaN"], "method": "Every value is calculated by DFT, and not measured, in the plane-wave PAW program VASP 6.6.1. The cell has 156 sites, on a lattice from r²SCAN in our DFT code, with one mean-value k-point, a cutoff of 410 eV, a finer grid for the density than usual and the PAW files As_GW, Ga_d_GW, Li_GW and N. The start is the lowest state of this charge in an earlier search of many sites, shapes and spins, in r²SCAN and HSE06. Its relaxation is in the meta-GGA r²SCAN, as a closed shell. That state's bonds, charges and core levels are used to choose at most three atoms, within 5.5 Å of the defect. On that structure, r²SCAN, the screened hybrid HSE06 and the GGA PBEsol give each one's binding energy as the difference of two total energies (ΔSCF), without and with a whole core hole. Its electron leaves the cell, the valence electrons relax, and the atoms and the other core electrons are held. The hole has no spin, and there is no spin–orbit coupling. Such an energy holds a constant of the PAW file, so only its shift is given, from a reference in the same supercell. Our own code aligns each cell with the perfect one by its far atoms' core levels, and takes out the potential of a charged defect's images, as Kumagai and Oba's point charges (Phys. Rev. B 89, 195205) in the crystal's calculated static permittivity. Bader charges are from critic2, with the smooth valence density summed in the whole density's basins, so they can differ from all-electron ones. The warm-ups start from neutral atoms' density, which in a charged cell draws a harmless warning from VASP's mixer (BRMIX).", "definitions": "A positive shift is to a higher binding energy. It's that between two peaks of one sample, with one Fermi level, in the limit of few defects. A defect that moves the Fermi level also moves all the peaks together, which isn't counted. A charged defect's own potential is counted, with no screening by free carriers or by a nearby defect of the other sign. The initial-state part is from the Kohn–Sham core level in the ground state, and the screening part is the rest, which is negative where the electrons screen the hole better than at the reference. The final state is the one that an SCF with a closed shell reached, and there are no satellites, widths or intensities. Few atoms lie beside a dilute defect, so a shift doesn't show that its peak could be seen. A small v is a vacancy.", "lab_check": "This method missed its lab check, whose mark was a mean miss of 25%. On 36 shifts of a host's atom with one or two known bonds changed, r²SCAN's mean miss was 0.63 eV, or 56% of the measured shifts' mean size (59% in HSE06 and 52% in PBEsol). Of the 34 that were measured at 0.3 eV or more, it gave 33 the right sign and 1 almost no shift, but it gave the smaller shift of Si–H in silicon the wrong sign. All are lines of O, C, Si, Ge or As, so no metal's line was checked, and none was measured at a lone defect in a bulk crystal. They are of the same bond at a surface, at an interface or in a film, where its strain, screening and charge differ. Our shift was too large in 13 of the 14 where our defect was charged (mostly O–H), and too small in 15 of the 22 where it was neutral. On 6 shifts between two forms of a guest, mostly in heavily doped or implanted samples, r²SCAN's mean miss was 2.55 eV (89%), with every sign right. Most of that miss is from two shifts in SiO₂ between forms of opposite charge, which it made about 2.5 times too large.", "known_error": "In our tests in r²SCAN, a cell about twice as large moved 35 shifts at 16 charged defects by a mean 0.02 eV (1.5% of their mean size) and at most 0.08, and 12 shifts at 6 neutral ones by a mean 0.04 eV (6%) and at most 0.15, at a deep defect in silicon. A cutoff of 600 eV with harder PAW files for the light elements moved 20 shifts by a mean 0.01 eV (0.7%). Like atoms' core levels in the perfect cells differ by up to 0.04 eV, and mostly by under 0.01, so a shift of under 0.1 eV means little. Searching 61 defects again, with three times the random moves, found a lower state at 7 of their 183 stable charges (4%).", "notes": ["In r²SCAN an atom of As_N–Li_Ga(0) moved 0.37 Å from the start, which was HSE06's shape, so the two functionals may differ on its structure.", "This PAW file for As freezes the shallow 3d shell that holds the hole, which can put its shifts off, above all beside O or F. "], "lines": [{"line": "As 3d", "atom": "As1", "which": "the defect's own As", "neighbours_in_r²SCAN": "3 Ga at 2.34 to 2.35 Å, 1 Li at 2.39 Å and 3 N at 2.82 to 2.89 Å", "Bader_charge_in_r²SCAN_e": -0.49, "against": "the line of As_Ga(+2) in the same crystal", "note": "With the hole the lowest empty level lies only 0.19 eV in r²SCAN and 0.17 eV in PBEsol above the highest filled one, at this k-point, and the far atoms feel only part of the charge that they do of a hole in the perfect crystal (53% in r²SCAN, 61% in HSE06 and 57% in PBEsol). So some charge may have fallen towards that hole, or another final state may lie close by, and this shift is less sure.", "shift_eV": {"r²SCAN": -4.37, "HSE06": -4.05, "PBEsol": -4.05}, "agreement_between_methods": "The three methods agree on the sign. They span 0.32 eV, or 8% of their mean size.", "parts_in_r²SCAN_eV": {"initial_state": -3.72, "screening": -0.65}, "alignment_and_images_included_in_r²SCAN_eV": -0.71, "reference_sites_in_r²SCAN": [{"neighbours": "4 N at 1.83 to 1.84 Å", "Bader_charge_e": 2.1}]}, {"line": "Li 1s", "atom": "Li2", "which": "the defect's own Li", "neighbours_in_r²SCAN": "3 N at 1.91 to 1.94 Å, 1 As at 2.39 Å and 2 Ga at 2.55 Å", "Bader_charge_in_r²SCAN_e": 0.81, "against": "the line of Li_Ga(-2) in the same crystal", "shift_eV": {"r²SCAN": 1.86, "HSE06": 1.93, "PBEsol": 1.77}, "agreement_between_methods": "The three methods agree on the sign. They span 0.16 eV, or 9% of their mean size.", "parts_in_r²SCAN_eV": {"initial_state": 2.22, "screening": -0.36}, "alignment_and_images_included_in_r²SCAN_eV": 0.72, "reference_sites_in_r²SCAN": [{"neighbours": "4 N at 2.03 to 2.04 Å", "Bader_charge_e": 0.83}]}, {"line": "Ga 2p", "atom": "Ga6", "which": "the Ga whose bonds the defect changes most, or one of several such, which is on or near a site of its own, 2.3 Å from the nearest part of the defect", "neighbours_in_r²SCAN": "3 N at 1.93 to 1.94 Å and 1 As at 2.34 Å", "Bader_charge_in_r²SCAN_e": 1.4, "against": "the line of Ga in the perfect crystal", "shift_eV": {"r²SCAN": -0.09, "HSE06": -0.02, "PBEsol": -0.09}, "agreement_between_methods": "The three methods agree that it's within 0.1 eV of zero. They span 0.07 eV.", "parts_in_r²SCAN_eV": {"initial_state": 0.23, "screening": -0.32}, "alignment_and_images_included_in_r²SCAN_eV": -0.03, "reference_sites_in_r²SCAN": [{"neighbours": "4 N at 1.95 Å", "Bader_charge_e": 1.61}]}], "structure_in_r²SCAN": {"shape": "One As lies 0.47 Å from a 4-fold site of N, with 3 Ga at 2.34 to 2.35 Å, 1 Li at 2.39 Å and 3 N at 2.82 to 2.89 Å. One Li lies 0.92 Å from a 4-fold site of Ga, with 3 N at 1.91 to 1.94 Å, 1 As at 2.39 Å and 2 Ga at 2.55 Å. Those two atoms are 2.39 Å apart.", "largest_force_eV_per_Å": 0.03, "triplet_above_the_closed_shell_at_this_structure_and_k_point_eV": 0.44, "nearest_and_most_shifted_atoms": {"columns": "atom, x, y and z (Å from the defect's middle), Bader charge (e), and initial-state shift (eV; As 3d, Ga 2p, Li 1s and N 1s) from its own site in the perfect crystal, or for one of the defect's own atoms from its reference", "rows": ["As1 -0.960 -0.568 -0.430 -0.49 -3.72", "Li2 0.960 0.568 0.430 +0.81 +2.22", "N3 0.203 0.113 2.122 -1.56 -0.32", "N4 0.227 2.032 -0.592 -1.55 -0.34", "N5 1.849 -0.823 -0.589 -1.54 -0.20", "Ga6 -1.282 -2.801 0.198 +1.40 +0.23", "Ga7 -1.278 -0.744 -2.745 +1.41 +0.23", "Ga8 -3.053 0.287 0.202 +1.40 +0.26", "Ga9 1.823 2.934 0.057 +1.58 +0.05", "Ga10 3.442 0.109 0.058 +1.58 +0.10", "Ga11 0.203 1.962 2.680 +1.60 -0.05", "Ga12 1.801 -0.812 2.678 +1.60 -0.06", "N13 1.810 2.881 2.021 -1.62 +0.06", "N14 3.396 0.122 2.019 -1.62 +0.06", "N15 3.408 1.966 -0.559 -1.62 +0.06", "Ga16 -1.375 -0.799 2.689 +1.63 -0.09", "N17 -4.508 -0.765 -0.549 -1.59 +0.28", "N18 -2.919 -3.536 -0.551 -1.59 +0.25"]}, "references": {"As_Ga(+2)": "One As lies on a 4-fold site of Ga, with 4 N at 1.83 to 1.84 Å.", "Li_Ga(-2)": "One Li lies on a 4-fold site of Ga, with 4 N at 2.03 to 2.04 Å."}, "primitive_cell_Å": ["3.1839 0.0000 0.0000", "-1.5920 2.7574 0.0000", "0.0000 0.0000 5.1846"], "supercell_matrix": [[3, -1, 1], [-2, -3, 2], [1, -2, -2]], "nearest_image_Å": 12.6}, "run_times": ["r²SCAN relaxation in VASP, with core levels and a triplet's single point, 3 runs (156 atoms): 820 to 6,739 s each on 16 vCPUs (Intel Xeon).", "r²SCAN relaxation of the perfect cell in VASP, with core levels (156 atoms): 701 s on 16 vCPUs (AMD EPYC).", "r²SCAN single point in VASP, and its Bader charges in critic2, 4 runs (156 atoms): 462 to 605 s each on 16 vCPUs (AMD EPYC, Intel Xeon).", "r²SCAN single points without a core hole and with each, in VASP, from a semilocal warm-up, 5 runs (156 atoms): 970 to 2,262 s each on 16 vCPUs (AMD EPYC).", "HSE06 single point without a core hole, in VASP, from a semilocal warm-up, 4 runs (156 atoms): 2,065 to 3,015 s each on 16 vCPUs (AMD EPYC, Intel Xeon).", "HSE06 single point with a core hole, in VASP, from a semilocal warm-up, 7 runs (156 atoms): 1,604 to 2,965 s each on 16 vCPUs (AMD EPYC, Intel Xeon).", "PBEsol single points without a core hole and with each, in VASP, from a semilocal warm-up, 5 runs (156 atoms): 443 to 1,475 s each on 16 vCPUs (AMD EPYC).", "PBEsol single point without a core hole, in VASP, from a semilocal warm-up (156 atoms): 181 s on 16 vCPUs (Intel Xeon)."]}